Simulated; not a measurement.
{"series": "dissociative adsorption, as the site changes (reaction: SiHCl₃(g) → SiCl₃* + H*; crystal: Si; face: (001)-2×1; cover of the other sites: none; site's atoms: Si and Ge)", "what_changes": "the site", "about": "These values are gathered from the members' own records, and the series may have further members that aren't given here. A pair of members is compared in the methods that have both. The methods disagree on it if two put it in opposite orders, each by more than any stated margin, and it's otherwise too close to tell if one is within that margin. Signs are counted likewise. A percentage is null where the mean size is within the margin. Agreement between methods doesn't show that they're right.", "quantities": [{"quantity": "the barrier from the lowest earlier minimum on the surface to the saddle, in eV", "methods_and_checks": ["Plane-wave PAW DFT on slabs in the DFT code, with no zero-point terms. A learned potential proposed the structures, r²SCAN+rVV10 converged them, and any other method is a single point on those. This sort of step missed our check against measurements. Against 3 measured activation energies of hydrides' and HCl's sticking on Si(001) and Ge(001), with zero-point terms added and the lowest of our mechanisms for each, r²SCAN+rVV10 was off by 0.33 eV on average (98% of their mean size), and too low in each. On the same structures the error was 0.26 eV (77%) in HSE06-D3(BJ), 0.21 eV (62%) in rev-vdW-DF2, 0.19 eV (57%) in RPBE. An apparent activation energy of sticking is only a rough measure of the saddle's energy from the gas. RPBE has no dispersion term, so can put a state that dispersion binds, as it does a large adsorbed molecule, far too high. The methods' agreement is therefore also counted without it."], "members": [{"member": "at neighbouring atoms of two dimers in one row (bare Si and bare Ge)", "note": "Its own record lists a doubt.", "r²SCAN+rVV10": 0.38, "HSE06-D3(BJ)": 0.46, "rev-vdW-DF2": 0.39, "RPBE": 0.49}, {"member": "at the two atoms of one dimer (bare Si and bare Ge)", "r²SCAN+rVV10": 0.38, "HSE06-D3(BJ)": 0.44, "rev-vdW-DF2": 0.44, "RPBE": 0.49}], "agreement": {"margin": 0.03, "all methods but RPBE": {"on_each_member's_sign": {"agree": 2, "disagree": 0}, "on_each_pair's_order": {"agree": 0, "disagree": 0, "too_close_to_tell": 1}}, "all methods": {"on_each_member's_sign": {"agree": 2, "disagree": 0}, "on_each_pair's_order": {"agree": 0, "disagree": 0, "too_close_to_tell": 1}}, "HSE06-D3(BJ) against r²SCAN+rVV10": {"on_each_member's_sign": {"agree": 2, "disagree": 0}, "on_each_pair's_order": {"agree": 0, "disagree": 0, "too_close_to_tell": 1}, "mean_difference": 0.07, "mean_absolute_difference_as_percent_of_the_mean_size": 18.4, "mean_absolute_difference_in_changes_between_members_as_percent_of_their_mean_size": null}, "rev-vdW-DF2 against r²SCAN+rVV10": {"on_each_member's_sign": {"agree": 2, "disagree": 0}, "on_each_pair's_order": {"agree": 0, "disagree": 0, "too_close_to_tell": 1}, "mean_difference": 0.035, "mean_absolute_difference_as_percent_of_the_mean_size": 9.2, "mean_absolute_difference_in_changes_between_members_as_percent_of_their_mean_size": null}, "RPBE against r²SCAN+rVV10": {"on_each_member's_sign": {"agree": 2, "disagree": 0}, "on_each_pair's_order": {"agree": 0, "disagree": 0, "too_close_to_tell": 1}, "mean_difference": 0.11, "mean_absolute_difference_as_percent_of_the_mean_size": 28.9, "mean_absolute_difference_in_changes_between_members_as_percent_of_their_mean_size": null}}}, {"quantity": "the largest rise on the whole way from the reactants to the products, any desorption included, in eV", "methods_and_checks": ["Plane-wave PAW DFT on slabs in the DFT code, with no zero-point terms. A learned potential proposed the structures, r²SCAN+rVV10 converged them, and any other method is a single point on those. This sort of step missed our check against measurements. Against 3 measured activation energies of hydrides' and HCl's sticking on Si(001) and Ge(001), with zero-point terms added and the lowest of our mechanisms for each, r²SCAN+rVV10 was off by 0.33 eV on average (98% of their mean size), and too low in each. On the same structures the error was 0.26 eV (77%) in HSE06-D3(BJ), 0.21 eV (62%) in rev-vdW-DF2, 0.19 eV (57%) in RPBE. An apparent activation energy of sticking is only a rough measure of the saddle's energy from the gas. RPBE has no dispersion term, so can put a state that dispersion binds, as it does a large adsorbed molecule, far too high. The methods' agreement is therefore also counted without it."], "members": [{"member": "at neighbouring atoms of two dimers in one row (bare Si and bare Ge)", "note": "Its own record lists a doubt.", "r²SCAN+rVV10": 0.38, "HSE06-D3(BJ)": 0.46, "rev-vdW-DF2": 0.39, "RPBE": 0.69}, {"member": "at the two atoms of one dimer (bare Si and bare Ge)", "r²SCAN+rVV10": 0.38, "HSE06-D3(BJ)": 0.44, "rev-vdW-DF2": 0.44, "RPBE": 0.7}], "agreement": {"margin": 0.03, "all methods but RPBE": {"on_each_member's_sign": {"agree": 2, "disagree": 0}, "on_each_pair's_order": {"agree": 0, "disagree": 0, "too_close_to_tell": 1}}, "all methods": {"on_each_member's_sign": {"agree": 2, "disagree": 0}, "on_each_pair's_order": {"agree": 0, "disagree": 0, "too_close_to_tell": 1}}, "HSE06-D3(BJ) against r²SCAN+rVV10": {"on_each_member's_sign": {"agree": 2, "disagree": 0}, "on_each_pair's_order": {"agree": 0, "disagree": 0, "too_close_to_tell": 1}, "mean_difference": 0.07, "mean_absolute_difference_as_percent_of_the_mean_size": 18.4, "mean_absolute_difference_in_changes_between_members_as_percent_of_their_mean_size": null}, "rev-vdW-DF2 against r²SCAN+rVV10": {"on_each_member's_sign": {"agree": 2, "disagree": 0}, "on_each_pair's_order": {"agree": 0, "disagree": 0, "too_close_to_tell": 1}, "mean_difference": 0.035, "mean_absolute_difference_as_percent_of_the_mean_size": 9.2, "mean_absolute_difference_in_changes_between_members_as_percent_of_their_mean_size": null}, "RPBE against r²SCAN+rVV10": {"on_each_member's_sign": {"agree": 2, "disagree": 0}, "on_each_pair's_order": {"agree": 0, "disagree": 0, "too_close_to_tell": 1}, "mean_difference": 0.315, "mean_absolute_difference_as_percent_of_the_mean_size": 82.9, "mean_absolute_difference_in_changes_between_members_as_percent_of_their_mean_size": null}}}, {"quantity": "the saddle's energy from the gas, in eV", "methods_and_checks": ["Plane-wave PAW DFT on slabs in the DFT code, with no zero-point terms. A learned potential proposed the structures, r²SCAN+rVV10 converged them, and any other method is a single point on those. This sort of step missed our check against measurements. Against 3 measured activation energies of hydrides' and HCl's sticking on Si(001) and Ge(001), with zero-point terms added and the lowest of our mechanisms for each, r²SCAN+rVV10 was off by 0.33 eV on average (98% of their mean size), and too low in each. On the same structures the error was 0.26 eV (77%) in HSE06-D3(BJ), 0.21 eV (62%) in rev-vdW-DF2, 0.19 eV (57%) in RPBE. An apparent activation energy of sticking is only a rough measure of the saddle's energy from the gas. RPBE has no dispersion term, so can put a state that dispersion binds, as it does a large adsorbed molecule, far too high. The methods' agreement is therefore also counted without it."], "members": [{"member": "at neighbouring atoms of two dimers in one row (bare Si and bare Ge)", "note": "Its own record lists a doubt.", "r²SCAN+rVV10": -0.02, "HSE06-D3(BJ)": -0.14, "rev-vdW-DF2": -0.02, "RPBE": 0.69}, {"member": "at the two atoms of one dimer (bare Si and bare Ge)", "r²SCAN+rVV10": -0.03, "HSE06-D3(BJ)": -0.14, "rev-vdW-DF2": 0.04, "RPBE": 0.7}], "agreement": {"margin": 0.03, "all methods but RPBE": {"on_each_member's_sign": {"agree": 0, "disagree": 1, "too_close_to_tell": 1}, "on_each_pair's_order": {"agree": 0, "disagree": 0, "too_close_to_tell": 1}}, "all methods": {"on_each_member's_sign": {"agree": 0, "disagree": 2}, "on_each_pair's_order": {"agree": 0, "disagree": 0, "too_close_to_tell": 1}}, "HSE06-D3(BJ) against r²SCAN+rVV10": {"on_each_member's_sign": {"agree": 0, "disagree": 0, "too_close_to_tell": 2}, "on_each_pair's_order": {"agree": 0, "disagree": 0, "too_close_to_tell": 1}, "mean_difference": -0.115, "mean_absolute_difference_as_percent_of_the_mean_size": null, "mean_absolute_difference_in_changes_between_members_as_percent_of_their_mean_size": null}, "rev-vdW-DF2 against r²SCAN+rVV10": {"on_each_member's_sign": {"agree": 0, "disagree": 0, "too_close_to_tell": 2}, "on_each_pair's_order": {"agree": 0, "disagree": 0, "too_close_to_tell": 1}, "mean_difference": 0.035, "mean_absolute_difference_as_percent_of_the_mean_size": null, "mean_absolute_difference_in_changes_between_members_as_percent_of_their_mean_size": null}, "RPBE against r²SCAN+rVV10": {"on_each_member's_sign": {"agree": 0, "disagree": 0, "too_close_to_tell": 2}, "on_each_pair's_order": {"agree": 0, "disagree": 0, "too_close_to_tell": 1}, "mean_difference": 0.72, "mean_absolute_difference_as_percent_of_the_mean_size": null, "mean_absolute_difference_in_changes_between_members_as_percent_of_their_mean_size": null}}}, {"quantity": "the adsorption energy, in eV", "methods_and_checks": ["Plane-wave PAW DFT on slabs in the DFT code, with no zero-point terms. A learned potential proposed the structures, r²SCAN+rVV10 converged them, and any other method is a single point on those. This sort of step missed our check against measurements. Against 3 measured activation energies of hydrides' and HCl's sticking on Si(001) and Ge(001), with zero-point terms added and the lowest of our mechanisms for each, r²SCAN+rVV10 was off by 0.33 eV on average (98% of their mean size), and too low in each. On the same structures the error was 0.26 eV (77%) in HSE06-D3(BJ), 0.21 eV (62%) in rev-vdW-DF2, 0.19 eV (57%) in RPBE. An apparent activation energy of sticking is only a rough measure of the saddle's energy from the gas. RPBE has no dispersion term, so can put a state that dispersion binds, as it does a large adsorbed molecule, far too high. The methods' agreement is therefore also counted without it."], "members": [{"member": "at neighbouring atoms of two dimers in one row (bare Si and bare Ge)", "note": "Its own record lists a doubt.", "r²SCAN+rVV10": -0.4, "HSE06-D3(BJ)": -0.59, "rev-vdW-DF2": -0.41, "RPBE": 0.21}, {"member": "at the two atoms of one dimer (bare Si and bare Ge)", "r²SCAN+rVV10": -0.41, "HSE06-D3(BJ)": -0.58, "rev-vdW-DF2": -0.4, "RPBE": 0.21}], "agreement": {"margin": 0.03, "all methods but RPBE": {"on_each_member's_sign": {"agree": 2, "disagree": 0}, "on_each_pair's_order": {"agree": 0, "disagree": 0, "too_close_to_tell": 1}}, "all methods": {"on_each_member's_sign": {"agree": 0, "disagree": 2}, "on_each_pair's_order": {"agree": 0, "disagree": 0, "too_close_to_tell": 1}}, "HSE06-D3(BJ) against r²SCAN+rVV10": {"on_each_member's_sign": {"agree": 2, "disagree": 0}, "on_each_pair's_order": {"agree": 0, "disagree": 0, "too_close_to_tell": 1}, "mean_difference": -0.18, "mean_absolute_difference_as_percent_of_the_mean_size": 44.4, "mean_absolute_difference_in_changes_between_members_as_percent_of_their_mean_size": null}, "rev-vdW-DF2 against r²SCAN+rVV10": {"on_each_member's_sign": {"agree": 2, "disagree": 0}, "on_each_pair's_order": {"agree": 0, "disagree": 0, "too_close_to_tell": 1}, "mean_difference": 0.0, "mean_absolute_difference_as_percent_of_the_mean_size": 2.5, "mean_absolute_difference_in_changes_between_members_as_percent_of_their_mean_size": null}, "RPBE against r²SCAN+rVV10": {"on_each_member's_sign": {"agree": 0, "disagree": 2}, "on_each_pair's_order": {"agree": 0, "disagree": 0, "too_close_to_tell": 1}, "mean_difference": 0.615, "mean_absolute_difference_as_percent_of_the_mean_size": 151.9, "mean_absolute_difference_in_changes_between_members_as_percent_of_their_mean_size": null}}}, {"quantity": "the reaction energy, in eV", "methods_and_checks": ["Plane-wave PAW DFT on slabs in the DFT code, with no zero-point terms. A learned potential proposed the structures, r²SCAN+rVV10 converged them, and any other method is a single point on those. This sort of step missed our check against measurements. Against 3 measured activation energies of hydrides' and HCl's sticking on Si(001) and Ge(001), with zero-point terms added and the lowest of our mechanisms for each, r²SCAN+rVV10 was off by 0.33 eV on average (98% of their mean size), and too low in each. On the same structures the error was 0.26 eV (77%) in HSE06-D3(BJ), 0.21 eV (62%) in rev-vdW-DF2, 0.19 eV (57%) in RPBE. An apparent activation energy of sticking is only a rough measure of the saddle's energy from the gas. RPBE has no dispersion term, so can put a state that dispersion binds, as it does a large adsorbed molecule, far too high. The methods' agreement is therefore also counted without it."], "members": [{"member": "at neighbouring atoms of two dimers in one row (bare Si and bare Ge)", "note": "Its own record lists a doubt.", "r²SCAN+rVV10": -2.05, "HSE06-D3(BJ)": -2.16, "rev-vdW-DF2": -1.61, "RPBE": -0.89}, {"member": "at the two atoms of one dimer (bare Si and bare Ge)", "r²SCAN+rVV10": -2.17, "HSE06-D3(BJ)": -2.33, "rev-vdW-DF2": -1.91, "RPBE": -1.15}], "agreement": {"margin": 0.03, "all methods but RPBE": {"on_each_member's_sign": {"agree": 2, "disagree": 0}, "on_each_pair's_order": {"agree": 1, "disagree": 0}}, "all methods": {"on_each_member's_sign": {"agree": 2, "disagree": 0}, "on_each_pair's_order": {"agree": 1, "disagree": 0}}, "HSE06-D3(BJ) against r²SCAN+rVV10": {"on_each_member's_sign": {"agree": 2, "disagree": 0}, "on_each_pair's_order": {"agree": 1, "disagree": 0}, "mean_difference": -0.135, "mean_absolute_difference_as_percent_of_the_mean_size": 6.4, "mean_absolute_difference_in_changes_between_members_as_percent_of_their_mean_size": 41.7}, "rev-vdW-DF2 against r²SCAN+rVV10": {"on_each_member's_sign": {"agree": 2, "disagree": 0}, "on_each_pair's_order": {"agree": 1, "disagree": 0}, "mean_difference": 0.35, "mean_absolute_difference_as_percent_of_the_mean_size": 16.6, "mean_absolute_difference_in_changes_between_members_as_percent_of_their_mean_size": 150.0}, "RPBE against r²SCAN+rVV10": {"on_each_member's_sign": {"agree": 2, "disagree": 0}, "on_each_pair's_order": {"agree": 1, "disagree": 0}, "mean_difference": 1.09, "mean_absolute_difference_as_percent_of_the_mean_size": 51.7, "mean_absolute_difference_in_changes_between_members_as_percent_of_their_mean_size": 116.7}}}]}